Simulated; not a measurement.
{"film": "amorphous InGaZnO₄ of low density (5.53 g/cm³)", "defect": "an oxygen vacancy", "method": "Plane-wave PAW DFT in VASP 6.6.1, with the potentials In_d, Ga_d_GW, Zn, O and H, at 450 eV, in a periodic amorphous cell of about 72 metal atoms, made self-consistent at the one k-point (¼, ¼, ¼). Each run begins with a rough one in PBEsol, which in a charged cell gives a BRMIX warning, as it starts from neutral atoms. Every run is a single point at a structure that r²SCAN relaxed in our DFT code, in a cell that a learned potential had quenched. A defect's structure is a minimum from a search about one site. It needn't be the lowest there, nor its charge the stable one. The cell has one defect for about 100 O, and a uniform background cancels any charge. Its O are matched to the perfect film's by the least movement, which also names any vacant site, and a distance from the defect is from the nearest of that site and its H. The O K edge is the absorption of X-rays by one O's 1s electron, in the dipole approximation, as the mean of three polarisations. The cell is made self-consistent, without spin, with a whole 1s electron or half of one taken from that O and from the cell, in the meta-GGA r²SCAN or LAK. With that density held, the empty levels are found at four special k-points. A line's energy is its level, plus the cost in total energy of the whole hole in the same functional, plus one constant for each method, which puts crystalline ZnO's highest peak at 537.6 eV, the median of seven published spectra, which span 1.1 eV. Lines are Gaussians, 1 eV wide at half height, and there are no vibrations or excitations of a second electron. Everything is for 528 to 548 eV. The edge is where the cross-section first reaches 0.25 Mb, the mean energy is weighted by it, and a peak is a maximum that stands out by 3% of the highest. An initial-state shift is the depth of r²SCAN's 1s level with no hole, less the mean in the perfect cell. For that, the levels of the half of the atoms that lie furthest from the defect are aligned with the perfect cell's. The O is the hydroxyl's, or at a vacancy the one within 4 Å whose level the vacancy changes most, up or down. It's compared with the O at the same site of the perfect film. A film's spectrum would be the mean over all its O. In, Ga and Zn count as bonded to O within 2.65, 2.35 and 2.5 Å, and to H within 2.45, 2.2 and 2.25, and H to O within 1.3.", "film's_making": "The film is modelled by 8 cubic, periodic and stoichiometric cells of 168 atoms, with no surface and no hydrogen of their own. A learned potential cooled each from a melt, at 10 K/ps from 1,900 to 700 K, in a swollen box that it then released, which left it less dense, with wider voids. r²SCAN relaxed the cells to zero pressure, though a cube keeps a shear stress of about 1 GPa, and aged them: it put a vacancy (neutral, and +2) or a proton at each O, or a hydride beside each metal atom, relaxed, undid that and relaxed again, and kept any form that was over 0.04 eV lower with no O–O or metal–metal bond. A wider search can still find lower ones. A sputtered or ALD film isn't made so, and its structure may differ.", "known_errors": "At three sites in r²SCAN with a whole hole, a 3×3×3 mesh in place of the four k-points changed the cross-section by 1% on average, and moved the edge and peaks by at most 0.1 eV, though a faint peak can come or go. No larger cell was tried, and no second code has repeated a spectrum.", "lab_check": "Six measured peaks of crystalline β-Ga₂O₃, In₂O₃ and Mg(OH)₂ were compared with our nearest ones. On the scale that we had fixed beforehand, from the highest peaks of ZnO and MgO, r²SCAN's with a whole hole were 1.0 eV off on average, or 30% of the peaks' spacing, which misses our bar of 15%. That matched different peaks of MgO, so after seeing the spectra we set the scale here on ZnO alone. On it the miss is 0.5 eV (15%) with a whole hole in either functional, which is no fresh test. Half a hole does as well on the oxides, but gives no separate first peak in the hydroxide. The heights weren't checked, and we found no measured spectrum of a film like these or of a defect.", "series": "O K edges: oxygen vacancies in amorphous InGaZnO₄ of low density (5.53 g/cm³)", "cell": {"name": "cell 3, site 129", "atoms_with_no_defect": "In24 Ga24 Zn24 O96", "side_Å": 13.13, "film's_density_g/cm³": 5.53}, "charge": "0", "metals_about_the_vacant_site_in_the_perfect_film": "Ga2Zn3", "atoms_within_4_Å_of_the_defect_or_described_below,_by_their_numbers_in_this_cell,_xyz_in_Å": "the vacant site: 0.00 0.00 0.00; Zn 58: 0.92 1.32 0.40; Ga 46: 1.20 -0.44 -1.13; Ga 43: -1.58 0.37 -1.64; O 98: -2.29 -0.39 -0.05; Zn 67: -1.42 -1.78 0.89; O 85: -0.24 -0.62 -2.36; Zn 57: -1.80 1.02 1.43; O 132: -1.02 -0.48 2.50; O 115: -0.38 2.40 1.33; O 149: 1.78 -2.10 -0.34; O 112: -1.75 2.17 -1.23; O 113: 2.12 1.52 1.95; In 21: 0.77 0.38 3.18; O 159: 2.45 0.34 -2.23; O 74: -0.49 -3.15 1.60; O 138: 2.18 -1.18 2.69; In 8: 1.60 -3.00 1.78; Zn 63: -1.31 3.61 0.15; O 89: -0.93 -3.34 -1.72", "O": "atom 159", "is": "the most changed O within 4 Å", "neighbours_(and_how_many_O_each_metal_has)": "Ga at 1.84 Å (3 O), Zn at 1.94 Å (4 O), Zn at 1.95 Å (4 O), Zn at 2.36 Å (5 O)", "from_the_defect_Å": 3.33, "in_the_perfect_film": "Ga at 1.90 Å (4 O), Zn at 2.03 Å (4 O), Zn at 2.05 Å (4 O), Zn at 2.08 Å (4 O)", "moved_from_there_Å": 0.98, "initial-state_shift_in_r²SCAN_eV": -0.3, "of_which_the_change_from_the_perfect_film_eV": -1.1, "absorption_in_the_perfect_film": {"cross-section_in_Mb_at_every_0.5_eV_from_528_eV": {"r²SCAN, whole hole": "0.00 0.00 0.00 0.00 0.00 0.00 0.01 0.03 0.10 0.31 0.72 1.12 1.19 1.16 1.16 1.02 0.84 0.71 0.65 0.60 0.55 0.57 0.67 0.76 0.69 0.57 0.51 0.46 0.41 0.43 0.44 0.40 0.38 0.38 0.36 0.35 0.33 0.33 0.36 0.41 0.41", "r²SCAN, half a hole": "0.00 0.00 0.00 0.00 0.00 0.00 0.02 0.05 0.14 0.30 0.59 0.93 1.16 1.24 1.24 1.15 1.01 0.92 0.84 0.74 0.68 0.72 0.86 0.92 0.82 0.74 0.69 0.62 0.59 0.57 0.52 0.50 0.50 0.46 0.44 0.41 0.39 0.41 0.45 0.47 0.43", "LAK, whole hole": "0.00 0.00 0.00 0.00 0.00 0.00 0.01 0.04 0.14 0.44 0.88 1.13 1.11 1.12 1.04 0.86 0.75 0.68 0.62 0.56 0.52 0.55 0.66 0.76 0.70 0.57 0.51 0.45 0.40 0.40 0.39 0.37 0.37 0.38 0.36 0.36 0.35 0.34 0.37 0.40 0.38"}, "peaks_in_eV_(and_Mb)": {"r²SCAN, whole hole": "533.8 (1.20), 539.5 (0.76)", "r²SCAN, half a hole": "534.7 (1.24), 539.4 (0.92), 547.4 (0.47)", "LAK, whole hole": "533.6 (1.14), 539.5 (0.77)"}, "edge_eV": {"r²SCAN, whole hole": 532.4, "r²SCAN, half a hole": 532.38, "LAK, whole hole": 532.23}, "mean_energy_eV": {"r²SCAN, whole hole": 538.58, "r²SCAN, half a hole": 538.9, "LAK, whole hole": 538.54}}, "absorption_with_the_defect": {"cross-section_in_Mb_at_every_0.5_eV_from_528_eV": {"r²SCAN, whole hole": "0.00 0.00 0.00 0.00 0.00 0.02 0.06 0.14 0.28 0.38 0.43 0.61 0.85 1.00 1.12 1.09 0.85 0.63 0.52 0.53 0.63 0.75 0.78 0.68 0.59 0.57 0.56 0.53 0.54 0.50 0.45 0.42 0.39 0.35 0.35 0.37 0.37 0.39 0.40 0.42 0.41", "r²SCAN, half a hole": "0.00 0.00 0.00 0.01 0.03 0.06 0.12 0.23 0.32 0.34 0.41 0.56 0.70 0.89 1.12 1.20 1.05 0.78 0.62 0.63 0.79 0.94 0.91 0.79 0.72 0.71 0.69 0.69 0.66 0.62 0.58 0.53 0.47 0.44 0.44 0.44 0.45 0.47 0.49 0.49 0.45", "LAK, whole hole": "0.00 0.00 0.00 0.00 0.01 0.03 0.09 0.20 0.32 0.38 0.46 0.69 0.88 0.95 1.02 0.96 0.75 0.58 0.51 0.53 0.63 0.73 0.74 0.64 0.57 0.55 0.53 0.51 0.50 0.48 0.45 0.41 0.37 0.33 0.35 0.37 0.38 0.39 0.39 0.41 0.40"}, "peaks_in_eV_(and_Mb)": {"r²SCAN, whole hole": "535.2 (1.14), 538.8 (0.79)", "r²SCAN, half a hole": "535.4 (1.20), 538.6 (0.96), 547.2 (0.49)", "LAK, whole hole": "535.1 (1.02), 538.8 (0.76)"}, "edge_eV": {"r²SCAN, whole hole": 531.89, "r²SCAN, half a hole": 531.6, "LAK, whole hole": 531.69}, "mean_energy_eV": {"r²SCAN, whole hole": 538.89, "r²SCAN, half a hole": 539.14, "LAK, whole hole": 538.83}}, "change_from_the_perfect_film_eV": {"edge": {"r²SCAN, whole hole": -0.51, "r²SCAN, half a hole": -0.78, "LAK, whole hole": -0.54}, "mean energy": {"r²SCAN, whole hole": 0.31, "r²SCAN, half a hole": 0.24, "LAK, whole hole": 0.29}}, "run_times": ["r²SCAN ground state, with core levels and field gradients, in VASP, 2 runs (167 to 168 atoms): 896 to 969 s each on 16 vCPUs (AMD EPYC, Intel Xeon).", "r²SCAN single point with a core hole, and its absorption at that density, in VASP, 2 runs (167 to 168 atoms): 1,845 to 2,641 s each on 16 vCPUs (Intel Xeon).", "r²SCAN single point with half a core hole, and its absorption at that density, in VASP, 2 runs (167 to 168 atoms): 2,158 to 2,933 s each on 16 vCPUs (AMD EPYC).", "LAK single point with a core hole, and its absorption at that density, in VASP, 2 runs (167 to 168 atoms): 2,002 to 2,663 s each on 16 vCPUs (Intel Xeon).", "LAK ground state, with core levels and field gradients, in VASP, 2 runs (167 to 168 atoms): 662 to 1,141 s each on 16 vCPUs (AMD EPYC)."]}